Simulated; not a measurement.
{"formula": "NpAm2N4", "space_group": "Pbam", "property": "orbital make-up of the electronic states", "method": {"name": "r²SCAN, with Löwdin's projections of the states", "program": "our DFT code", "known_error": "In our tests on 61 crystals, our DFT code and VASP agreed within 0.05 eV on a centre and 1 point on a share nine times in ten, but another choice of orbitals often changes a share by 10 to 60% of itself, and typically moves a centre by 0.1 eV, or by 0.3 for an early metal's d and 0.7 for a metal's p."}, "notes": ["Our DFT code projects the states on free atoms' orbitals, made orthogonal by Löwdin's method, and our own script averages over energy, so counts and shares are approximate.", "A shell's centre is the mean energy of the middle 80% of its filled states, over all its element's atoms, and its marks are the means around their 10% and 90% points. Its count includes its share of the bonds, so a formally empty shell has one too.", "What a shell has below the lowest energy that is counted, as in the 2s bands of N, O and F, is left out, so its count can be short.", "Energies are from the Fermi level, and states are counted down to −12 eV. A shell may have gaps between its marks, so its centre is a mean and needn't be a level. Weight in a distant band can pull a mark far out, and the centre too.", "In reality the 5f states of Np and Am are much changed by spin–orbit coupling and by correlation, which are left out, so their figures are only a rough guide.", "Densities of states are of both spins, and are converged to about 5%, except beside narrow peaks and in dips. Those at the Fermi level are averaged over about 0.1 eV, so beside a steep edge they take in its tail.", "The rest of the states lies in shells that aren't named, such as most elements' outer s, or in no orbital, as between the atoms. Most metals' empty p shells aren't projected on, so their neighbours' counts and shares take in part of that weight.", "The d shells of Np and Am are wide enough to take in part of the neighbours' states, so their weight in the filled states and at the Fermi level can be too high.", "The remaining notes are on the crystal's structure and ground state.", "Nearly all the compounds of Am from which the hull is built are copies of like elements' compounds, so a missing competing phase is likelier than usual.", "r²SCAN can give a metal moments that are too large, or that the real one lacks, and can choose the wrong order."], "caution": "The crystal's structure or ground state is in some doubt; see the notes after the results.", "structure": {"cell": {"a": 5.874, "b": 9.866, "c": 3.567}, "sites": [["Np", "2a", 0, 0, 0], ["Am", "4h", 0.0625, 0.3227, 0.5], ["N", "4g", 0.1387, 0.8109, 0], ["N", "4h", 0.23, 0.0418, 0.5]], "relaxed_in": "r²SCAN", "starting_structure": "a guess, made by putting other elements into another crystal's structure, with its cell estimated from like compounds, by learned potentials and a fit to DFT's volumes"}, "values": {"filled_shells": {"Np 6d": {"electrons_per_atom": 1.8, "centre_eV": -3.54, "lower_mark_eV": -4.7, "upper_mark_eV": -1.9}, "Np 5f": {"electrons_per_atom": 3.8, "centre_eV": -1.57, "lower_mark_eV": -3.3, "upper_mark_eV": -0.4}, "Am 6d": {"electrons_per_atom": 1.4, "centre_eV": -3.12, "lower_mark_eV": -7.2, "upper_mark_eV": -1.3}, "Am 5f": {"electrons_per_atom": 6.2, "centre_eV": -0.95, "lower_mark_eV": -2.4, "upper_mark_eV": -0.4}, "N 2p": {"electrons_per_atom": 3.7, "centre_eV": -2.84, "lower_mark_eV": -4.3, "upper_mark_eV": -1.3}}, "states_at_the_fermi_level_per_eV_per_atom": 0.26, "mean_states_per_eV_per_atom_in_ranges_from_the_fermi_level": {"−1.5 to 0 eV": 1.32, "−0.3 to 0 eV": 0.47, "0 to 0.3 eV": 0.58, "0 to 1.5 eV": 0.52}, "shares_at_the_fermi_level_percent": {"Am 5f": 71, "Np 5f": 11, "N 2p": 10, "Am 6d": 6, "the rest": 1}, "states_at_the_fermi_level_per_eV_per_atom_of_its_element": {"Np 6d": 0.009, "Np 5f": 0.2, "Am 6d": 0.053, "Am 5f": 0.66, "N 2p": 0.047}}, "ground_state": {"method": "r²SCAN", "program": "our DFT code", "energy_above_hull_meV_per_atom": 0, "magnetic_order": "antiferromagnetic", "kind_of_order_is_decided_in_this_method": false}, "notes_on_the_results": {"notes": ["Within 1.5 eV of the Fermi level the density of states, per eV and atom and averaged over about 0.1 eV, is highest (2.93) at −0.65 eV. It stays above half of that from −0.83 to −0.38 eV. Within 1.5 eV of the Fermi level it is lowest (0.015) at +0.60 eV.", "The remaining notes are on the crystal's structure and ground state.", "A partly filled 5f shell has several states in r²SCAN, and a calculation can end in one that is up to 0.1 eV per atom above the lowest, with another gap and another ranking of the magnetic orders. In our tests, r²SCAN's volumes for metals with moments on uranium, plutonium or americium ran from 6% too small to 15% too large. In our tests against measurement, r²SCAN bound trivalent americium too weakly, by about 0.8 eV for each Am atom, and tetravalent by 0.4. So it can make americium divalent where it really isn't.", "The ground state's moments on neptunium and americium are the spins alone, without the orbital moments that spin–orbit coupling brings. The real moments on neptunium and americium, and their order, may be quite different, and in many such metals they vanish.", "The magnetic order is undecided, since the lowest states are too close to rank with confidence.", "DFT can miss strong correlation in the 5f bands of neptunium and americium, so the real states at the Fermi level may be quite different.", "Spin–orbit coupling takes the ground state's density of states at the Fermi level from 0.26 to 1.16 per eV per atom. So large a change may come from a sharp peak, and is then unreliable."]}, "run_times": {"this_property": ["Our DFT code, r²SCAN single point with density of states (28 atoms, 120 k-points, 693-point k-mesh for the density of states, spin-polarised): 4.4 min on 16 vCPUs (AMD EPYC)."]}}